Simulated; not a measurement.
{"formula": "AgMnO2", "space_group": "C2/m", "property": "relaxed structure and formation energy", "method": {"name": "r²SCAN+U (U = 1.7 eV on Mn)", "program": "dft", "known_error": "On oxides and halides with a U in our tests, it missed measured formation enthalpies by 0.03 eV per atom and volumes by 1% on average. Its competing phases and elements may have used one too. Put on one zero, their energies agreed within 0.13 meV per atom in nine of ten, but about one magnetic run in fifty ended in another state."}, "notes": ["A learned potential took the relaxation's first steps, and DFT finished it. No distortion of lower symmetry was looked for, except any that an order of spins or orbitals brings, so the crystal may be unstable against one.", "The hull is built from a list of measured and predicted phases of these elements, in the same method. Most of those were relaxed by a learned potential and then loosely by DFT, which in a few left the potential's cell as it was.", "The energies of the metals with a U, and of O₂, F₂ and Cl₂, each have a shift that is fitted to measured formation enthalpies.", "The formation energy is relative to fcc Ag, Mn's fitted energy and O₂'s fitted energy.", "The relaxed crystal is itself among the listed phases, one from the Materials Project.", "Its gap is called direct or indirect in the zone of the magnetic cell, which is twice as large as the crystal's primitive cell and folds its bands.", "In our tests on oxides, the gap in r²SCAN with a U missed measured ones by 0.5 eV on average, and was about as often too wide as too narrow.", "r²SCAN+U can choose the wrong magnetic order, or give one to a crystal that really has none."], "caution": "Some of these results are doubtful; see the notes after them.", "values": {"formation_energy_eV_per_atom": -1.403, "energy_above_hull_meV_per_atom": 0, "band_gap_eV": 1.14, "gap_is_direct": false, "least_direct_gap_eV": 1.36, "density_g_per_cm3": 6.42, "volume_Å3_per_atom": 12.6, "magnetic_order": "antiferromagnetic", "kind_of_order_is_decided_in_this_method": true, "net_moment_μB_per_formula_unit": 0.0, "dimensions_of_bonding": 3, "is_polar": false, "nearest_neighbours_Å": {"Mn–O": 1.93, "Ag–O": 2.09}, "neighbours": {"Ag": "2 O at 2.09 Å (180° apart) and 6 Ag (2 at 2.90 and 4 at 3.15 Å)", "Mn": "6 O (4 at 1.93 and 2 at 2.27 Å) [MnO₆ octahedron, uneven bonds, angles 83 to 97°]", "O": "3 Mn (2 at 1.93 and 1 at 2.27 Å) and 1 Ag at 2.09 Å"}, "shortest_distances_of_other_pairs_Å": {"Mn–Mn": 2.9, "Ag–Mn": 3.49}, "lowest_mixture_of_other_formulas": [{"formula": "AgMn4O8", "space_group": "I4/m", "share_of_atoms": 0.812, "formation_energy_eV_per_atom": -1.712, "structure_is_from": "OQMD"}, {"formula": "Ag", "share_of_atoms": 0.188}], "energy_above_that_mixture_meV_per_atom": -12}, "measured": ["Measured: band gap 1.43 eV (powder, indirect optical transition)."], "structure": {"cell": {"a": 5.595, "b": 2.901, "c": 6.348, "beta": 101.94}, "sites": [["Ag", "2a", 0, 0, 0], ["Mn", "2d", 0, 0.5, 0.5], ["O", "4i", 0.099, 0, 0.3353]], "relaxed_in": "r²SCAN+U (U = 1.7 eV on Mn)", "before_relaxation": {"source": "a calculated one from the Materials Cloud three-dimensional crystals database, as copied in the data set Massive Atomic Diversity", "space_group": "C2/m", "cell": {"a": 5.457, "b": 2.881, "c": 6.336, "beta": 102.34}, "sites": [["Ag", "2a", 0, 0, 0], ["Mn", "2d", 0, 0.5, 0.5], ["O", "4i", 0.103, 0, 0.3367]]}}, "notes_on_the_results": {"notes": ["Another structure of this formula, one from the Materials Project in space group Cmcm, lies 1 meV per atom above the crystal, which counts as a tie, and has nearly the same volume.", "In its magnetic order, a distortion strains the crystal by up to 0.3%, which is averaged out in the structure that is given.", "Occupations of the d shells' natural orbitals, out of 1 for each spin, with U = 1.7 eV on Mn: Mn, majority 1.00, 0.99 × 2, 0.98, 0.47 and minority 0.25, 0.14, 0.09, 0.07, 0.06.", "The electrons with a U may settle in several states, and this is the lowest that a search found in this cell."]}, "run_times": {"relaxation_and_ground_state": ["r²SCAN+U single point, 13 runs (spin-polarised): from 6 s (4 atoms, 180 k-points) to 17 s (8 atoms, 192 k-points, light settings) on 4 vCPUs (AMD EPYC), summing to 2.2 min.", "r²SCAN+U single point, 4 runs (spin-polarised): from 7 s (16 atoms, 120 k-points, light settings) to 19 s (8 atoms, 390 k-points) on 16 vCPUs (AMD EPYC), summing to 42 s.", "r²SCAN+U search for the lowest filling of the orbitals, 2 runs (spin-polarised, light settings): 3 s (4 atoms, 50 k-points) and 5 s (8 atoms, 30 k-points) on 4 vCPUs (AMD EPYC).", "r²SCAN+U relaxation, 2 runs (spin-polarised): 9 s (4 atoms, 384 k-points, 7 steps) and 9 s (8 atoms, 84 k-points, 5 steps) on 16 vCPUs (AMD EPYC).", "r²SCAN+U single point with band energies, 3 runs (8 atoms, 390 k-points, spin-polarised): from 11 s (bands at 15 k-points) to 16 s (bands at 310 k-points) on 16 vCPUs (AMD EPYC), summing to 41 s.", "Together these used 36 vCPU-minutes."]}}